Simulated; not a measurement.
{"formula": "Ca3WO6", "space_group": "R-3", "property": "Bader charges", "method": {"name": "r²SCAN, with Bader's analysis of the density", "program": "our DFT code", "known_error": "In our tests on over 100 crystals, our DFT code's and VASP's mean charges of an element differed by 0.01 e in the median, and by about 0.3 e at most, in perchlorates, where our DFT code's match a calculation with all the electrons."}, "notes": ["A Bader charge is not an oxidation state: in a salt it's usually smaller, and in an alloy it also counts how the atoms share the space.", "Our own script averages the atoms' charges, and gives any maximum of the density on a bond between two like atoms of a non-metal or metalloid to those atoms.", "The values leave out spin–orbit coupling.", "The remaining notes are on the crystal's structure and ground state.", "In a wide-gap oxide of Ti, V, Nb, Ta, Mo or W, the gap in r²SCAN is typically 0 to 15% below the measured edge of absorption, by our tests."], "values": {"mean_charges_e": {"Ca": 1.6, "W": 3.15, "O": -1.32}, "mean_basin_volumes_Å3": {"Ca": 12.0, "W": 8.6, "O": 15.7}}, "structure": {"cell": {"a": 9.358, "c": 10.968}, "sites": [["Ca", "18f", 0.0415, 0.2697, 0.2057], ["W", "3a", 0, 0, 0], ["W", "3b", 0, 0, 0.5], ["O", "18f", 0.0261, 0.1773, 0.896], ["O", "18f", 0.0275, 0.1852, 0.4039]], "relaxed_in": "r²SCAN", "starting_structure": "a calculated one from the Alexandria database"}, "ground_state": {"method": "r²SCAN", "program": "our DFT code", "energy_above_hull_meV_per_atom": 0, "magnetic_order": "none"}, "run_times": {"this_property": ["Our DFT code, r²SCAN single point with Bader charges (20 atoms, 128 k-points): 22 s on 4 vCPUs (AMD EPYC)."]}}